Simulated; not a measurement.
{"formula": "C16H16N2O4Zn", "space_group": "P2/c", "property": "point defect", "of": {"defect": "C vacancy", "site_is_one_of": [["C", "4g", 0.1452, 0.5001, 0.143], ["C", "4g", 0.1624, 0.3058, 0.5862], ["C", "4g", 0.1538, 0.0699, 0.4055], ["C", "4g", 0.2719, 0.0165, 0.8143], ["C", "4g", 0.2503, 0.096, 0.964], ["C", "4g", 0.3706, 0.1892, 0.8687], ["C", "4g", 0.3609, 0.233, 0.9458], ["C", "4g", 0.4584, 0.41, 0.0076]]}, "method": {"name": "r²SCAN+rVV10 supercell at one k-point, searched from several starting structures in PBEsol, corrected for its size, and set against HSE06's band edges", "program": "VASP 6.6.1, with our DFT code for the band edges and the permittivity, and pydefect 0.10.1 for the correction"}, "notes": ["Only the nearest neighbours are listed, so longer bonds may be left out.", "The remaining notes are on the crystal's structure and ground state.", "The gap in r²SCAN+rVV10 is typically 20 to 30% too narrow, by our tests."], "caution": "Some of these results are doubtful; see the notes after them.", "values": {"stable_charges": null, "transition_levels": null, "formation_energy_with_fermi_level_at_valence_band_top_eV": null, "formation_energy_with_fermi_level_in_mid_gap_eV": null}, "structure": {"cell": {"a": 9.106, "b": 5.522, "c": 17.401, "beta": 114.65}, "sites": [["N", "4g", 0.1645, 0.1115, 0.3322], ["H", "4g", 0.043, 0.272, 0.5355], ["H", "4g", 0.0625, 0.1722, 0.4159], ["H", "4g", 0.2443, 0.3615, 0.5586], ["H", "4g", 0.2765, -0.0272, 0.7546], ["H", "4g", 0.2016, 0.1351, 0.6203], ["H", "4g", 0.2386, 0.1244, 0.0229], ["H", "4g", 0.4556, 0.2859, 0.8512], ["H", "4g", 0.4593, 0.3907, 0.07], ["Zn", "2e", 0, 0.3392, 0.25], ["C", "4g", 0.1452, 0.5001, 0.143], ["C", "4g", 0.1624, 0.3058, 0.5862], ["C", "4g", 0.1538, 0.0699, 0.4055], ["C", "4g", 0.2719, 0.0165, 0.8143], ["C", "4g", 0.2503, 0.096, 0.964], ["C", "4g", 0.3706, 0.1892, 0.8687], ["C", "4g", 0.3609, 0.233, 0.9458], ["C", "4g", 0.4584, 0.41, 0.0076], ["O", "4g", 0.059, 0.4372, 0.6823], ["O", "4g", 0.2072, 0.2973, 0.1473]], "relaxed_in": "r²SCAN+rVV10", "starting_structure": "a measured one from the Crystallography Open Database"}, "ground_state": {"method": "r²SCAN+rVV10", "program": "our DFT code", "energy_above_hull_meV_per_atom": 174, "magnetic_order": "none"}, "notes_on_the_results": {"notes": ["Charges from +2 to −2 were calculated, in a supercell of 156 atoms whose images lie 10.6 Å apart. There, at one mean-value k-point, away from Γ, VASP relaxed 16 defect structures with PBEsol, and then, with r²SCAN+rVV10, the best at each charge that the defect held. A relaxation stops, often at its first step in the second functional, once it is predicted to gain under 4 meV more in the first or 8 meV in the second, and that gain is counted. One that runs out of steps may have up to 50 meV left. The size correction (after Kumagai and Oba) uses a static permittivity of 3.5 to 4.3 by axis. Of the eight sites that C has, only three were calculated.", "The band edges are HSE06's, by our DFT code, 3.6 eV apart. Aligned by the mean electrostatic potential, HSE06's valence-band top lies 0.70 eV below r²SCAN+rVV10's, and its conduction-band bottom 0.35 eV above r²SCAN+rVV10's, whose gap is 2.54 eV with the supercell's settings. Unless it is said below, a deep level stays put while those edges move, so its depth changes by that edge's shift.", "The defect's levels aren't settled, since at a charge of +2, +1 and −2 a run didn't finish or didn't settle.", "The study goes on without counting those runs of the defect, so none of the numbers below is settled. That leaves no calculated state at a charge of +2, +1 and −2, though one there may be stable. It may lie far lower, so any formation energy below may be far too high, and any charge beyond those that were calculated is a guess. The states that are counted give no level in the gap.", "At a charge of 0, one O atom nearby moves 1.2 Å, and then has 1 O at 1.47 Å, while one other O atom moves 1.1 Å, and 3 atoms have between them formed 1 C–O bond of 1.40 Å and 1 O–O bond of 1.47 Å.", "Formation energy, not settled: 3.72 eV with the Fermi level in mid-gap (3.72 eV at the valence-band top and 3.72 eV at the conduction-band bottom), with a chemical potential, counted from the element at 0 K, of 0.00 eV for C, in equilibrium with elemental C, solid CH₄ from the Materials Project, solid H₂O from the Materials Project and solid NH₃·H₂O. By these energies the crystal can't form from H₂, N₂ and O₂ at 1000 K and 1 bar (−0.71 eV for H, −1.03 eV for N and −1.10 eV for O), so, of the growths that its competing phases allow, the one that needs the least of those gases is taken, whether or not it is the best. These energies put the crystal 174 meV per atom above its competing phases of other formulas, so it is taken as level with them, which narrows the chemical potentials' range or fixes them.", "At a charge of +2, +1 and −2 at least one starting structure didn't settle, or rearranged the whole cell, and is left out. It didn't settle on every site, so a lower one may have been missed.", "The remaining notes are on the crystal's structure and ground state.", "The crystal's relaxation moved far from the starting structure.", "Its volume ends 8% smaller than in the measured structure from which it began. The calculation leaves out thermal and zero-point expansion."], "on_the_method": {"known_error": "This sort of defect wasn't checked systematically, but donors' levels deeper than 0.1 eV were 0.4 eV from measured ones on average, and anion vacancies' 0.6 eV; formation energies were 0.5 eV off for Schottky and Frenkel pairs, nearly all in halides, and a like calculation of neutral oxygen vacancies was 0.8 eV off."}}, "run_times": {"this_property": ["Our DFT code, r²SCAN single point, 2 runs (78 atoms): 9 s (12 k-points) and 23 s (60 k-points) on 16 vCPUs (AMD EPYC).", "Our DFT code, r²SCAN single point with band energies, 3 runs (78 atoms): from 21 s (30 k-points, bands at 4 k-points) to 30 s (12 k-points, bands at 49 k-points) on 16 vCPUs, summing to 78 s.", "Our DFT code, HSE06 single point with band energies (78 atoms, 12 k-points, bands at 4 k-points): 5.7 min on 32 vCPUs (Intel Xeon).", "Our DFT code, r²SCAN DFPT Γ-point phonons, permittivity and Born charges with their ground state (78 atoms, 24 k-points, further k-points of its own for the field's response): 4.2 min on 16 vCPUs (AMD EPYC).", "pydefect, finite-size charge corrections, 4 runs: 2 to 4 s each on 4 vCPUs, summing to 12 s.", "Its runs, timed or not, include those on the perfect crystal, and any on an element, but not those behind its hull of competing phases."]}}